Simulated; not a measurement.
{"formula": "Zr3Zn2Al4", "space_group": "C2/m", "property": "orbital make-up of the electronic states", "method": {"name": "r²SCAN, with Löwdin's projections of the states", "program": "our DFT code", "known_error": "In our tests on 61 crystals, our DFT code and VASP agreed within 0.05 eV on a centre and 1 point on a share nine times in ten, but another choice of orbitals often changes a share by 10 to 60% of itself, and typically moves a centre by 0.1 eV, or by 0.3 for an early metal's d and 0.7 for a metal's p."}, "notes": ["Our DFT code projects the states on free atoms' orbitals, made orthogonal by Löwdin's method, and our own script averages over energy, so counts and shares are approximate.", "A shell's centre is the mean energy of the middle 80% of its filled states, over all its element's atoms, and its marks are the means around their 10% and 90% points. Its count includes its share of the bonds, so a formally empty shell has one too.", "In our tests against measurement (in arXiv:1505.05245 and arXiv:2007.11150), r²SCAN put the d states of Zn and Cd 1.6 to 3.2 eV too high.", "Energies are from the Fermi level, and states are counted down to −17 eV. A shell may have gaps between its marks, so its centre is a mean and needn't be a level. Weight in a distant band can pull a mark far out, and the centre too.", "Densities of states are of both spins, and are converged to about 5%, except beside narrow peaks and in dips. Those at the Fermi level are averaged over about 0.1 eV, so beside a steep edge they take in its tail.", "The rest of the states lies in shells that aren't named, such as most elements' outer s, or in no orbital, as between the atoms. Most metals' empty p shells aren't projected on, so their neighbours' counts and shares take in part of that weight."], "values": {"filled_shells": {"Zr 4d": {"electrons_per_atom": 3.4, "centre_eV": -2.09, "lower_mark_eV": -5.6, "upper_mark_eV": -0.5}, "Zn 3d": {"electrons_per_atom": 9.9, "centre_eV": -7.72, "lower_mark_eV": -8.0, "upper_mark_eV": -7.4}, "Al 3p": {"electrons_per_atom": 2.5, "centre_eV": -3.15, "lower_mark_eV": -6.8, "upper_mark_eV": -1.2}}, "states_at_the_fermi_level_per_eV_per_atom": 0.29, "mean_states_per_eV_per_atom_in_ranges_from_the_fermi_level": {"−1.5 to 0 eV": 0.49, "−0.3 to 0 eV": 0.3, "0 to 0.3 eV": 0.27, "0 to 1.5 eV": 0.48}, "shares_at_the_fermi_level_percent": {"Zr 4d": 73, "Al 3p": 16, "Zn 3d": 1, "the rest": 10}, "states_at_the_fermi_level_per_eV_per_atom_of_its_element": {"Zr 4d": 0.63, "Zn 3d": 0.013, "Al 3p": 0.1}}, "structure": {"cell": {"a": 9.91, "b": 4.349, "c": 8.187, "beta": 116.18}, "sites": [["Zr", "2a", 0, 0, 0], ["Zr", "4i", 0.3357, 0, 0.3325], ["Zn", "4i", 0.385, 0, 0.7174], ["Al", "4i", 0.0585, 0, 0.388], ["Al", "4i", 0.2781, 0, 0.9402]], "relaxed_in": "r²SCAN", "starting_structure": "a calculated one from the Alexandria database"}, "ground_state": {"method": "r²SCAN", "program": "our DFT code", "energy_above_hull_meV_per_atom": 40, "magnetic_order": "none"}, "notes_on_the_results": {"notes": ["Within 1.5 eV of the Fermi level the density of states, per eV and atom and averaged over about 0.1 eV, is highest (0.88) at +1.25 eV. Within 1.5 eV of the Fermi level it is lowest (0.25) at +0.15 eV."]}, "run_times": {"this_property": ["Our DFT code, r²SCAN single point with density of states (9 atoms, 10×10×10 k-mesh, 17×17×17 k-mesh for the density of states): 61 s on 16 vCPUs (AMD EPYC)."]}}